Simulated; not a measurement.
{"formula": "Ge7Si25", "space_group": "P1", "property": "point defect", "of": {"defect": "As on Ge's site", "site": ["Ge", "1a", 0.9951, 0.9949, 0.2534]}, "method": {"name": "HSE06 supercell at one k-point, with the atoms held where r²SCAN left them after a search in PBEsol, and corrected for its size", "program": "VASP 6.6.1, with our DFT code for the band gap and the permittivities, and pydefect 0.10.1 for the correction", "known_error": "Twenty donors' levels were 0.13 eV from measured ones on average, but the eight deeper than 0.1 eV were 0.3 off and the worst 1.2."}, "notes": ["Only the nearest neighbours are listed, so longer bonds may be left out.", "A shallow level's depth isn't the hybrid's own, since the model takes its mass and permittivity from the study in r²SCAN."], "caution": "Some of these results are doubtful; see the notes after them.", "values": {"host_band_gap_eV": 1.06, "stable_charges": [1, 0], "transition_levels": [{"charges": "+1/0", "above_valence_band_eV": 1.04, "below_conduction_band_eV": 0.03, "kind": "shallow donor"}]}, "structure": {"cell": {"a": 6.721, "b": 6.722, "c": 15.523, "alpha": 90, "beta": 90, "gamma": 70.53}, "sites": [["Ge", "1a", 0, 0, 0], ["Ge", "1a", 0.0003, 0.5004, 0.1248], ["Ge", "1a", 0.3725, 0.873, 0.7513], ["Ge", "1a", 0.3789, 0.8723, 0.2521], ["Ge", "1a", 0.8712, 0.3775, 0.2544], ["Ge", "1a", 0.8729, 0.3722, 0.751], ["Ge", "1a", 0.9951, 0.9949, 0.2534], ["Si", "1a", -0.0001, 0.4999, 0.3804], ["Si", "1a", -0.0005, 0.4994, 0.625], ["Si", "1a", -0.0003, 0.4998, 0.8767], ["Si", "1a", 0.3733, 0.3736, 0.3782], ["Si", "1a", 0.373, 0.3732, 0.6259], ["Si", "1a", 0.3732, 0.3735, 0.8771], ["Si", "1a", 0.3729, 0.8734, 0.5022], ["Si", "1a", 0.3786, 0.8727, 0.0012], ["Si", "1a", 0.3792, 0.3729, 0.1258], ["Si", "1a", 0.4953, 0.4953, 0.2525], ["Si", "1a", 0.4949, 0.4948, 0.7514], ["Si", "1a", 0.5003, 0.0002, 0.1249], ["Si", "1a", 0.4998, -0.0002, 0.3795], ["Si", "1a", 0.4995, -0.0004, 0.625], ["Si", "1a", 0.4999, -0.0003, 0.8775], ["Si", "1a", 0.5, 0.4998, 0.0009], ["Si", "1a", 0.4995, 0.4995, 0.5021], ["Si", "1a", 0.8705, 0.8768, 0.1257], ["Si", "1a", 0.8716, 0.3773, 0.9991], ["Si", "1a", 0.8722, 0.8719, 0.3808], ["Si", "1a", 0.8722, 0.8718, 0.8747], ["Si", "1a", 0.8733, 0.3726, 0.5026], ["Si", "1a", 0.8728, 0.8726, 0.6259], ["Si", "1a", 0.9948, 0.9947, 0.7506], ["Si", "1a", 0.9995, 0.9994, 0.503]], "relaxed_in": "r²SCAN", "starting_structure": "a calculated one from the Open Quantum Materials Database"}, "ground_state": {"method": "r²SCAN", "program": "our DFT code", "energy_above_hull_meV_per_atom": 6, "magnetic_order": "none"}, "notes_on_the_results": {"notes": ["Charges from +1 to −1 were calculated, in a supercell of 96 atoms whose images lie 11.0 Å apart. There, at one mean-value k-point, away from Γ, VASP relaxed ten defect structures with PBEsol, and then, with r²SCAN, the best at each charge that the defect held. A relaxation stops, often at its first step in the second functional, once it is predicted to gain under 4 meV more in the first or 8 meV in the second, and that gain is counted. One that runs out of steps may have up to 50 meV left. The size correction (after Kumagai and Oba) uses a static permittivity of 12.3. Of three sites it is on the one that is lowest at a charge of +1, by 0.02 and 0.02 eV in PBEsol. Its other charges were started only there, and on another site its levels may differ. Of the seven sites that Ge has, only three were calculated.", "VASP then ran HSE06 on two of the defect's structures and on the perfect cell, with the atoms held. Those are the states that were stable in r²SCAN or might become so, and the hybrid hasn't tested any other charge. The valence-band top is the perfect cell's highest level, moved by r²SCAN's step from its k-point to the true top, and the gap of 1.1 eV is HSE06's by our DFT code.", "As the Fermi level rises through the gap, the defect's charge goes from +1 to 0. (+1/0) is shallow: no deeper state of its electron was found, and a hydrogen-like model with a calculated band mass of 0.3 free-electron masses binds it by roughly 0.027 eV. No negative state was found to be stable in the gap.", "Counting from the valence-band top, the study from r²SCAN's energies, in the same gap, has (+1/0) shallow, about 0.027 eV from the conduction-band bottom by a hydrogen-like model.", "At a charge of +1, it has 2 Si at 2.41 Å and 2 Ge at 2.47 Å, where Ge had 2 Si at 2.39 Å and 2 Ge at 2.43 Å.", "In HSE06 some of the charge is in a band at a charge of 0, so that state is left out.", "At a charge of −1 the extra electrons spread widely from each of the search's usual starting structures that settled in PBEsol, whose conduction band lies too low. So four distorted starting structures were relaxed again at a k-point where that band lies 0.25 eV higher. The lowest structure that kept those electrons localised gave no such state back at the usual k-point, with its atoms held. A DX centre isn't ruled out.", "These further numbers aren't settled. A state at a charge of 0 isn't counted, since some of the charge is in a band. If it is counted, then by HSE06's own states, at +1 and 0, (+1/0) lies 0.08 eV inside the conduction band. The energy of so spread an electron depends on the cell. At its one k-point, the perfect crystal's lowest empty level lies 0.34 eV above the conduction-band bottom, and the electron gains up to 0.07 eV by exchange with itself.", "The remaining notes are on the crystal's structure and ground state.", "At its size, the gap in r²SCAN is typically 20 to 40% too narrow, by our tests, and can be under half the real one."]}, "run_times": {"this_property": ["Our DFT code, r²SCAN single point (32 atoms, 18 k-points): 12 s on 16 vCPUs (AMD EPYC).", "Our DFT code, HSE06 single point with band energies (32 atoms, 18 k-points, bands at 4 k-points): 5.1 min on 32 vCPUs (AMD EPYC).", "Our DFT code, r²SCAN single point with band energies (32 atoms, 40 k-points, bands at 4 k-points): 24 s on 16 vCPUs (AMD EPYC).", "Our DFT code, r²SCAN DFPT Γ-point phonons, permittivity and Born charges with their ground state (32 atoms, 32 k-points, 147-point k-mesh for the density and further k-points of its own for the field's response): 22 min on 16 vCPUs (AMD EPYC).", "pydefect, finite-size charge corrections, 11 runs: 1 to 4 s each on 4 vCPUs (AMD EPYC), summing to 28 s.", "Its runs, timed or not, include those on the perfect crystal, and the semilocal search for the defect's structures."]}}